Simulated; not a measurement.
{"formula": "Mg4Te3S", "space_group": "Pmn2_1", "property": "point defect", "of": {"defect": "interstitial S"}, "method": {"name": "HSE06 supercell at one k-point, with the atoms held where r²SCAN+rVV10 left them after a search in PBEsol, and corrected for its size", "program": "VASP 6.6.1, with our DFT code for the band gap and the permittivities, and pydefect 0.10.1 for the correction", "known_error": "This sort of defect wasn't checked systematically, but donors' levels deeper than 0.1 eV were 0.3 eV from measured ones on average, and anion vacancies' 0.5 eV; it binds localised holes less deeply than our study in r²SCAN, by up to 2 eV in the widest gaps."}, "notes": ["Charges from +2 to −2 were calculated, in a supercell of 48 atoms whose images lie 10.5 Å apart. There, at one mean-value k-point, away from Γ, VASP relaxed 16 defect structures with PBEsol, and then, with r²SCAN+rVV10, the best at each charge that the defect held. A relaxation stops, often at its first step in the second functional, once it is predicted to gain under 4 meV more in the first or 8 meV in the second, and that gain is counted. One that runs out of steps may have up to 50 meV left. The size correction (after Kumagai and Oba) uses a static permittivity of 7.1 to 7.6 by axis.", "Each charge's spin was chosen at a k-point that splits degenerate levels, and in PBEsol unless another came close there, so a higher one may be the true one. Only its likeliest places were calculated, so a lower one may have been missed. Only the nearest neighbours are listed, so longer bonds may be left out.", "The remaining notes are on the crystal's structure and ground state.", "The gap in r²SCAN+rVV10 is typically 20 to 30% too narrow, by our tests.", "With spin–orbit coupling a gap in r²SCAN+rVV10 is usually too narrow, so it needn't be nearer the real one than the gap without."], "caution": "Some of these results are doubtful; see the notes after them.", "structure": {"cell": {"a": 8.837, "b": 7.648, "c": 7.172}, "sites": [["Mg", "2a", 0, 0.1335, 0], ["Mg", "2a", 0, 0.8259, 0.4546], ["Mg", "4b", 0.2308, 0.6783, 0.0009], ["Te", "2a", 0, 0.1581, 0.6114], ["Te", "4b", 0.2481, 0.3301, 0.1127], ["S", "2a", 0, 0.8285, 0.1112]], "relaxed_in": "r²SCAN+rVV10", "starting_structure": "a calculated one from the Alexandria database"}, "values": {"host_band_gap_eV": 3.34, "stable_charges": [1, 0, -2], "transition_levels": [{"charges": "+1/0", "above_valence_band_eV": 0.57, "below_conduction_band_eV": 2.76}, {"charges": "0/-2", "above_valence_band_eV": 2.14, "below_conduction_band_eV": 1.2}]}, "ground_state": {"method": "r²SCAN+rVV10", "program": "our DFT code", "energy_above_hull_meV_per_atom": 28, "magnetic_order": "none"}, "notes_on_the_results": {"notes": ["VASP then ran HSE06 on five of the defect's structures and on the perfect cell, with the atoms held. Those are the states that were stable in r²SCAN or might become so, and the hybrid hasn't tested any other charge. The valence-band top is the perfect cell's highest level, moved by r²SCAN's step from its k-point to the true top, and the gap of 3.3 eV is HSE06's by our DFT code. These values leave out spin–orbit coupling, which narrows the ground state's gap by 0.18 eV.", "As the Fermi level rises through the gap, the defect's charge goes from +1 to 0, then −2. (+1/0) lies 0.57 eV above the valence-band top and 2.76 eV below the conduction-band bottom. (0/−2) lies 2.14 eV above the valence-band top and 1.20 eV below the conduction-band bottom. It takes more than one electron at once (negative U), and there the charge −1 lies 0.40 eV higher.", "Counting from the valence-band top, the study from r²SCAN+rVV10's energies, in the same gap, has (+1/0) at 0.66 eV; (0/−1) at 2.05 eV; (−1/−2) at 2.11 eV. That study's energy at a charge of −1 isn't plain r²SCAN's, whose self-interaction tends to spread a carrier. The trapped hole's energy is taken from its orbital, as calculated in the same structure without that carrier.", "At a charge of −2, it has 5 Mg at 2.49 to 2.60 Å. At a charge of 0, it has 3 Mg at 2.42 to 2.89 Å and 1 Te at 2.47 Å, and one Te atom has moved 1.1 Å away from it. At a charge of +1, with one unpaired electron and 57% of the atoms' spin on one Te, it has 3 Mg at 2.51 to 2.68 Å and 1 Te at 2.52 Å, and one Te atom has moved 1.8 Å away from it.", "With self-interaction taken out, the study in r²SCAN traps a hole 2.11 eV from the valence-band top, at a charge of −1. Methods can differ by half an eV or more on such a carrier, even on one structure.", "HSE06 often makes so wide a gap too narrow, by a few tenths of an eV or, in the widest, by over 2 eV, so levels may lie further from one edge or both than is given, and one just inside the true gap may be missed.", "The remaining notes are on the crystal's structure and ground state.", "Learned potentials relaxed some other structures of this formula and put them higher, and DFT didn't calculate them, so one may still be lower."]}, "run_times": {"this_property": ["Our DFT code, r²SCAN single point, 2 runs (16 atoms): 15 s (24 k-points) and 38 s (96 k-points) on 4 vCPUs (AMD EPYC).", "Our DFT code, r²SCAN single point with band energies (16 atoms, 24 k-points, bands at 57 k-points): 16 s on 16 vCPUs (AMD EPYC).", "Our DFT code, r²SCAN single point with band energies, 2 runs (16 atoms): 25 s (24 k-points, bands at 11 k-points) and 28 s (54 k-points, bands at 4 k-points) on 4 vCPUs (AMD EPYC).", "Our DFT code, HSE06 single point with band energies (16 atoms, 3×3×3 k-mesh, bands at 3 k-points): 2.4 min on 16 vCPUs (AMD EPYC).", "Our DFT code, r²SCAN DFPT Γ-point phonons, permittivity and Born charges with their ground state (16 atoms, 24 k-points, further k-points of its own for the field's response): 1.7 min on 16 vCPUs (AMD EPYC).", "pydefect, finite-size charge corrections, 26 runs: 2 to 5 s each on 4 vCPUs, summing to 68 s.", "Its runs, timed or not, include those on the perfect crystal, and the semilocal search for the defect's structures."]}}